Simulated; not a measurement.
{"formula": "RuPS", "space_group": "P2_1/c", "property": "point defect", "of": {"defect": "P vacancy"}, "method": {"name": "DD-RSH-CAM supercell at one k-point, with the atoms held where r²SCAN left them after a search in PBEsol, and corrected for its size", "program": "VASP 6.6.1, with our DFT code for the band gap and the permittivities, and pydefect 0.10.1 for the correction"}, "notes": ["Charges from +3 to −3 were calculated, in a supercell of 72 atoms whose images lie 11.0 Å apart. There, at one mean-value k-point, away from Γ, VASP relaxed 19 defect structures with PBEsol, and then, with r²SCAN, the best at each charge that the defect held. A relaxation stops, often at its first step in the second functional, once it is predicted to gain under 4 meV more in the first or 8 meV in the second, and that gain is counted. One that runs out of steps may have up to 50 meV left. The size correction (after Kumagai and Oba) uses a static permittivity of 22 to 25 by axis.", "VASP then ran DD-RSH-CAM on four of the defect's structures and on the perfect cell, with the atoms held. Those are the states that were stable in r²SCAN or might become so, and the hybrid hasn't tested any other charge. The valence-band top is the perfect cell's highest level, moved by r²SCAN's step from its k-point to the true top, and the gap of 1.0 eV is DD-RSH-CAM's by our DFT code. DD-RSH-CAM's share of exact exchange falls from 100% at short range to 6% at long range, which is the inverse of the crystal's electronic permittivity, and is half way between at 0.3 Å. Where a band edge is made of d levels whose shell isn't full, DD-RSH-CAM's gap can be far too wide: by 1 to 3 eV in the monoxides from MnO to NiO (Liu et al., 2020, J. Phys.: Condens. Matter 32, 015502). In our tests it is 0.7 eV too wide in TiO₂, whose shell is empty, and in LiCoO₂, whose cobalt has no moment, it is 6.5 eV where HSE06 gives 4.2."], "caution": "Some of these results are doubtful; see the notes after them.", "values": {"host_band_gap_eV": 1.04, "stable_charges": [1, 0, -1], "further_charges_may_be_stable": true, "transition_levels": [{"charges": "+1/0", "above_valence_band_eV": 0.26, "below_conduction_band_eV": 0.78}, {"charges": "0/-1", "above_valence_band_eV": 0.58, "below_conduction_band_eV": 0.46}]}, "structure": {"cell": {"a": 5.747, "b": 5.772, "c": 5.812, "beta": 110.7}, "sites": [["Ru", "4e", 0.226, 0.0023, 0.2073], ["P", "4e", 0.3489, 0.1216, 0.6278], ["S", "4e", 0.1646, 0.6211, 0.309]], "relaxed_in": "r²SCAN", "starting_structure": "a calculated one from the Materials Project"}, "ground_state": {"method": "r²SCAN", "program": "our DFT code", "energy_above_hull_meV_per_atom": 92, "magnetic_order": "none"}, "notes_on_the_results": {"notes": ["A charge of −2 isn't counted, since its last carriers may belong to the host, and stay near the defect only in so small a cell. But it may be a real state of the defect.", "As the Fermi level rises through the gap, the defect's charge seems to go from +1 to 0, then −1, then −2. (+1/0) lies 0.26 eV above the valence-band top and 0.78 eV below the conduction-band bottom. (0/−1) lies 0.58 eV above the valence-band top and 0.46 eV below the conduction-band bottom. (−1/−2) isn't settled, and came out 0.93 eV above the valence-band top and 0.12 eV below the conduction-band bottom.", "Counting from the valence-band top, the study from r²SCAN's energies, in HSE06's gap of 1.2 eV, has (0/−1) at 0.33 eV. That puts (0/−1) 0.90 eV below HSE06's conduction-band bottom. Not all of that study's levels are settled.", "At a charge of +1, its nearest S (at first 2.23 Å away) moves about 0.2 Å inwards, and its 3 nearest Ru (at first 2.39 Å away) move about 0.05 Å outwards. At a charge of 0, with one unpaired electron and 52% of the atoms' spin on two Ru, its nearest S (at first 2.23 Å away) moves about 0.15 Å inwards, and its 3 nearest Ru (at first 2.39 Å away) move about 0.05 Å outwards. At a charge of −1, its nearest S (at first 2.23 Å away) moves about 0.15 Å inwards, and its 3 nearest Ru (at first 2.39 Å away) move about 0.05 Å outwards. At a charge of −2, with one unpaired electron and 66% of the atoms' spin on three Ru, its nearest S (at first 2.23 Å away) moves about 0.15 Å inwards, and its 3 nearest Ru (at first 2.39 Å away) move about 0.05 Å outwards.", "This method has missed carriers that trap themselves on low-spin Co in its oxides, so it may miss one on Ru here, and a level near a band edge may in truth be deeper. That near the conduction-band bottom, and at so high a charge, (−1/−2) may not lie in the gap at all, given the error of the correction for the cell's size.", "The remaining notes are on the crystal's structure and ground state.", "The crystal lies 92 meV per atom above another structure of this formula, one from our own calculations in space group P2_1/c too but with its atoms arranged differently.", "At its size, the gap in r²SCAN is typically 20 to 40% too narrow, by our tests, and can be under half the real one."], "on_the_method": {"known_error": "This sort of defect wasn't checked systematically, but donors' levels deeper than 0.1 eV were 0.4 eV from measured ones on average, and anion vacancies' 0.2 eV."}}, "run_times": {"this_property": ["Our DFT code, r²SCAN DFPT permittivity and Born charges with their ground state (12 atoms, 150 k-points, further k-points of its own for the field's response): 31 s on 16 vCPUs (AMD EPYC).", "Our DFT code, RPA@r²SCAN dielectric matrix at one q-point with its ground state (12 atoms, 4 k-points, 752 empty bands, 150 eV screening cutoff): 13 s on 16 vCPUs (AMD EPYC).", "Our DFT code, DD-RSH-CAM single point, 2 runs (12 atoms, 90 k-points): 78 to 95 s each on 16 vCPUs (AMD EPYC).", "Our DFT code, DD-RSH-CAM's screened stand-in single point with band energies (12 atoms, 90 k-points, bands at 5 k-points): 3.3 min on 16 vCPUs (AMD EPYC).", "Our DFT code, r²SCAN single point (12 atoms, 48 k-points): 8 s on 4 vCPUs (AMD EPYC).", "Our DFT code, HSE06 single point with band energies (12 atoms, 90 k-points, bands at 5 k-points): 2.1 min on 16 vCPUs (AMD EPYC).", "Our DFT code, r²SCAN single point with band energies (12 atoms, 96 k-points, bands at 4 k-points): 9 s on 4 vCPUs (AMD EPYC).", "Our DFT code, r²SCAN DFPT Γ-point phonons, permittivity and Born charges with their ground state (12 atoms, 150 k-points, further k-points of its own for the field's response): 54 s on 16 vCPUs (AMD EPYC).", "pydefect, finite-size charge corrections, 24 runs: 2 to 3 s each on 4 vCPUs, summing to 65 s.", "Its runs, timed or not, include those on the perfect crystal, and the semilocal search for the defect's structures."]}}